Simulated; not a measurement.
{"formula": "Ca2Y", "space_group": "Cmcm", "property": "Bader charges", "method": {"name": "r²SCAN, with Bader's analysis of the density", "program": "our DFT code", "known_error": "In our tests on over 100 crystals, our DFT code's and VASP's mean charges of an element differed by 0.01 e in the median, and by about 0.3 e at most, in perchlorates, where our DFT code's match a calculation with all the electrons."}, "notes": ["Sites are numbered by element in the order of the structure's list, and are given only where an element's atoms differ by 0.05 e or more.", "A Bader charge is not an oxidation state: in a salt it's usually smaller, and in an alloy it also counts how the atoms share the space.", "Our own script averages the atoms' charges, and gives any maximum of the density on a bond between two like atoms of a non-metal or metalloid to those atoms.", "Electrons between the atoms, as in an electride, count as an atom's unless the density has a maximum there.", "The remaining notes are on the crystal's structure and ground state.", "r²SCAN can give a metal moments that are too large, or that the real one lacks, and can choose the wrong order."], "caution": "The crystal's structure or ground state is in some doubt; see the notes after the results.", "structure": {"cell": {"a": 3.794, "b": 20.106, "c": 6.105}, "sites": [["Ca", "4c", 0, 0.061, 0.25], ["Ca", "4c", 0, 0.3815, 0.25], ["Y", "4c", 0, 0.7246, 0.25]], "relaxed_in": "r²SCAN", "starting_structure": "a calculated one from the Alexandria database"}, "values": {"mean_charges_e": {"Ca": 0.68, "Y": -1.36}, "charges_of_unlike_sites_e": {"Ca1": 0.48, "Ca2": 0.88}, "mean_basin_volumes_Å3": {"Ca": 28.5, "Y": 59.5}}, "ground_state": {"method": "r²SCAN", "program": "our DFT code", "energy_above_hull_meV_per_atom": 65, "magnetic_order": "antiferromagnetic"}, "notes_on_the_results": {"notes": ["The remaining notes are on the crystal's structure and ground state.", "Another structure of this formula, one built by analogy in space group P-3m1, lies 26 meV per atom below the crystal.", "In its magnetic order, a distortion strains the crystal by up to 0.6% and shifts atoms by up to 0.04 Å, which is averaged out in the structure that is given."]}, "run_times": {"this_property": ["Our DFT code, r²SCAN single point with Bader charges (12 atoms, 180 k-points, spin-polarised): 46 s on 16 vCPUs (AMD EPYC)."]}}